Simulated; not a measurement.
{"formula": "In4AlS6", "space_group": "Cc", "property": "electric field gradients and quadrupole couplings", "method": {"name": "r²SCAN+rVV10", "program": "dft", "known_error": "In our tests on 74 crystals, 83 quadrupole couplings of various elements lay typically 10% from the measured ones, and within 25% four times in five, though small ones can be far off."}, "notes": ["The gradients are for atoms at rest. Vzz is the tensor's principal value of largest size. A coupling is the size of eQVzz/h, for the isotope's tabulated quadrupole moment Q (Stone, IAEA, INDC(NDS)-0833, 2021). A site's number counts its element's sites in the structure's order.", "Spin–orbit coupling is left out, which can move the gradients at and beside In. In our tests it moved some heavy elements' by next to nothing, and Bi's in Bi₂Se₃ by over half."], "caution": "Some of these results are doubtful; see the notes after them.", "structure": {"cell": {"a": 12.57, "b": 7.402, "c": 12.475, "beta": 106.32}, "sites": [["In", "4a", 0, 0.0157, 0], ["In", "4a", 0.0136, 0.3922, 0.7337], ["In", "4a", 0.1637, 0.3271, 0.3603], ["In", "4a", 0.3183, 0.4301, 0.6925], ["Al", "4a", 0.2655, 0.2013, 0.9515], ["S", "4a", 0.1884, 0.4225, 0.0293], ["S", "4a", 0.1929, 0.0556, 0.4989], ["S", "4a", 0.2109, 0.2016, 0.7635], ["S", "4a", 0.3754, 0.317, 0.3334], ["S", "4a", 0.4506, 0.1901, 0.0116], ["S", "4a", 0.4855, 0.3064, 0.6592]], "relaxed_in": "r²SCAN+rVV10", "starting_structure": "a calculated one from the Alexandria database"}, "values": {"sites": {"In1": {"Vzz_1e21_V_per_m2": -7.55, "asymmetry": 0.34, "isotope": "115In", "quadrupole_coupling_size_MHz": 141, "highest_NQR_line_MHz": 23.3}, "In2": {"Vzz_1e21_V_per_m2": -8.72, "asymmetry": 0.51, "isotope": "115In", "quadrupole_coupling_size_MHz": 163, "highest_NQR_line_MHz": 26.6}, "In3": {"Vzz_1e21_V_per_m2": -12.0, "asymmetry": 0.2, "isotope": "115In", "quadrupole_coupling_size_MHz": 224, "highest_NQR_line_MHz": 37.2}, "In4": {"Vzz_1e21_V_per_m2": -5.89, "asymmetry": 0.91, "isotope": "115In", "quadrupole_coupling_size_MHz": 110, "highest_NQR_line_MHz": 17.0}, "Al": {"Vzz_1e21_V_per_m2": 0.75, "asymmetry": 0.3, "Vzz_axis": "at 86° to its shortest bond (to S)", "isotope": "27Al", "quadrupole_coupling_size_MHz": 2.65, "highest_NQR_line_MHz": 0.783}, "S1": {"Vzz_1e21_V_per_m2": 6.95, "asymmetry": 0.45, "isotope": "33S", "quadrupole_coupling_size_MHz": 11.7, "highest_NQR_line_MHz": 6.02}, "S2": {"Vzz_1e21_V_per_m2": -7.94, "asymmetry": 0.43, "isotope": "33S", "quadrupole_coupling_size_MHz": 13.3, "highest_NQR_line_MHz": 6.87}, "S3": {"Vzz_1e21_V_per_m2": 7.02, "asymmetry": 0.59, "isotope": "33S", "quadrupole_coupling_size_MHz": 11.8, "highest_NQR_line_MHz": 6.22}, "S4": {"Vzz_1e21_V_per_m2": -3.66, "asymmetry": 0.56, "isotope": "33S", "quadrupole_coupling_size_MHz": 6.14, "highest_NQR_line_MHz": 3.22}, "S5": {"Vzz_1e21_V_per_m2": -5.8, "asymmetry": 0.88, "isotope": "33S", "quadrupole_coupling_size_MHz": 9.73, "highest_NQR_line_MHz": 5.46}, "S6": {"Vzz_1e21_V_per_m2": -10.9, "asymmetry": 0.32, "isotope": "33S", "quadrupole_coupling_size_MHz": 18.3, "highest_NQR_line_MHz": 9.31}}}, "ground_state": {"method": "r²SCAN+rVV10", "program": "dft", "energy_above_hull_meV_per_atom": 106, "magnetic_order": "none"}, "notes_on_the_results": {"notes": ["By Löwdin's projections, Al's p orbital along the axis of Vzz holds 0.53 electrons, and the two across it 0.54 each on average. These counts move charge from anions to cations, so they compare only between sites with like neighbours, and to about 0.03 electron. In our tests an imbalance of under 0.2 electron followed the gradient poorly.", "At In1, In2, In3, In4, S1, S2, S3, S4, S5 and S6, a coarser mesh of k-points may change the gradient by up to a quarter, or by 0.04 × 10²¹ V/m² where it is small.", "Where the asymmetry is near 1, Vzz's sign and axis say little.", "The remaining notes are on the crystal's structure and ground state.", "The ground state's Fermi level lies about 0.7 eV above a gap of about 0.5 eV, with 2 electrons between them for every 22 atoms, and about 0.6 eV below a gap of about 0.6 eV, with 2 holes between them for every 22 atoms."]}, "run_times": {"this_property": ["r²SCAN+rVV10 single point with electric field gradients, 2 runs (22 atoms): 42 s (375 k-points) and 47 s (192 k-points) on 16 vCPUs (AMD EPYC).", "r²SCAN+rVV10 single point (22 atoms, 192 k-points): 38 s on 16 vCPUs (AMD EPYC).", "Together these used 34 vCPU-minutes."]}}